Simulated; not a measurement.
{"formula": "Li2PbGeSe2S2", "space_group": "C2", "property": "orbital make-up of the electronic states", "method": {"name": "r²SCAN, with Löwdin's projections of the states", "program": "our DFT code", "known_error": "In our tests on 61 crystals, our DFT code and VASP agreed within 0.05 eV on a centre and 1 point on a share nine times in ten, but another choice of orbitals often changes a share by 10 to 60% of itself, and typically moves a centre by 0.1 eV, or by 0.3 for an early metal's d and 0.7 for a metal's p."}, "notes": ["Our DFT code projects the states on free atoms' orbitals, made orthogonal by Löwdin's method, and our own script averages over energy, so counts and shares are approximate.", "A shell's centre is the mean energy of the middle 80% of its filled states, over all its element's atoms, and its marks are the means around their 10% and 90% points. Its count includes its share of the bonds, so a formally empty shell has one too.", "Energies are from the valence-band top, and states are counted down to −17 eV. A shell may have gaps between its marks, so its centre is a mean and needn't be a level. Weight in a distant band can pull a mark far out, and the centre too.", "The shares of the highest filled and the lowest empty state are means over any states that are degenerate with them. Those within 0.3 eV can differ, since a flatter band nearby can outweigh that state.", "The rest of the states lies in shells that aren't named, such as most elements' outer s, or in no orbital, as between the atoms. Most metals' empty p shells aren't projected on, so their neighbours' counts and shares take in part of that weight.", "These states are calculated without spin–orbit coupling, which would split Pb 6p and Se 4p.", "The remaining notes are on the crystal's structure and ground state.", "The gap in r²SCAN is typically 20 to 30% too narrow, by our tests.", "With spin–orbit coupling a gap in r²SCAN is usually too narrow, so it needn't be nearer the real one than the gap without."], "structure": {"cell": {"a": 10.445, "b": 6.706, "c": 6.662, "beta": 128.58}, "sites": [["Li", "4c", 0.2513, 0, 0.2687], ["Pb", "2a", 0, 0.4678, 0], ["Ge", "2b", 0, 0.0199, 0.5], ["Se", "4c", 0.166, 0.8117, 0.8612], ["S", "4c", 0.1523, 0.2091, 0.4482]], "relaxed_in": "r²SCAN", "starting_structure": "a calculated one from the Open Quantum Materials Database"}, "values": {"filled_shells": {"Pb 6s": {"electrons_per_atom": 1.9, "centre_eV": -7.11, "lower_mark_eV": -8.5, "upper_mark_eV": -2.0}, "Pb 6p": {"electrons_per_atom": 1.5, "centre_eV": null, "lower_mark_eV": null, "upper_mark_eV": -1.1}, "Ge 4s": {"electrons_per_atom": 1.2, "centre_eV": -9.61, "lower_mark_eV": -13.7, "upper_mark_eV": -6.4}, "Ge 4p": {"electrons_per_atom": 2.2, "centre_eV": null, "lower_mark_eV": null, "upper_mark_eV": -2.3}, "Se 4p": {"electrons_per_atom": 4.7, "centre_eV": -1.77, "lower_mark_eV": -4.6, "upper_mark_eV": -0.5}, "S 3p": {"electrons_per_atom": 4.8, "centre_eV": -2.24, "lower_mark_eV": -5.0, "upper_mark_eV": -0.8}}, "shares_within_0.3_eV_of_the_valence_band_top_percent": {"Se 4p": 67, "S 3p": 24, "Pb 6s": 6, "Pb 6p": 2, "Ge 4p": 1, "the rest": 2}, "shares_within_0.3_eV_of_the_conduction_band_bottom_percent": {"Pb 6p": 43, "Se 4p": 15, "Ge 4s": 13, "S 3p": 11, "Ge 4p": 4, "the rest": 14}, "shares_of_the_highest_filled_state_percent": {"Se 4p": 59, "S 3p": 27, "Pb 6s": 12, "the rest": 1}, "shares_of_the_lowest_empty_state_percent": {"Pb 6p": 44, "Se 4p": 15, "Ge 4s": 13, "S 3p": 7, "Ge 4p": 5, "Pb 6s": 1, "the rest": 16}}, "ground_state": {"method": "r²SCAN", "program": "our DFT code", "energy_above_hull_meV_per_atom": 13, "magnetic_order": "none"}, "notes_on_the_results": {"notes": ["Part of Pb 6p lies far down, among the s bands, which pull its lower mark down to −10.8 eV, and can pull its centre too, which comes out at −3.18 eV, so neither is given as a value.", "Part of Ge 4p lies far down, among the s bands, which pull its lower mark down to −12.3 eV, and can pull its centre too, which comes out at −5.80 eV, so neither is given as a value."]}, "run_times": {"this_property": ["Our DFT code, r²SCAN single point with density of states (8 atoms, 6×6×6 k-mesh, 12×12×12 k-mesh for the density of states): 67 s on 16 vCPUs (Intel Xeon)."]}}